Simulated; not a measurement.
{"formula": "Pr2Te4O11", "space_group": "C2/c", "property": "a U for most anions' p and metals' d shells, and the gap", "method": {"name": "ACBN0, starting from the crystal as relaxed in r²SCAN", "program": "Octopus 16.4; Quantum ESPRESSO 7.5", "run_in": "PBEsol+U by ACBN0", "as_run": ["Octopus calculated a U, less its J, for each shell below, from its own orbitals and occupations by ACBN0, self-consistently in PBEsol, without spin or spin–orbit coupling and with no atom moved."], "by_quantity": ["band gap: PBEsol with ACBN0's U's"], "in_general": "ACBN0 gives most anions' p shells and most metals' filled or filling d shells a U, from their Hartree–Fock energy, self-consistently in PBEsol without spin–orbit coupling. Its orbitals aren't orthogonalised, which can change gaps by 1 eV. A magnet starts from its ground state's order, and its orbitals' states aren't searched. On 67 crystals, four magnetic, our tests missed measured gaps by 0.5 eV on average, and by up to 2.4. Octopus calculates the U's and the bands, and Quantum ESPRESSO checks the gap with the same U's. Our own scripts read the gaps from them.", "caveats": ["Our PAW files hold the 4f electrons of Pr in the core, as those of a trivalent ion, so its 4f moments and levels are left out unless a method treats that shell by name."]}, "notes": ["Octopus calculated a U, less its J, for each shell below, from its own orbitals and occupations by ACBN0, self-consistently in PBEsol, without spin or spin–orbit coupling and with no atom moved.", "The band edges were sought on the k-mesh, and at the ground state's own edges and nearest valleys.", "The 4f electrons of Pr are held in the core, so their levels are left out of the gap.", "The pseudopotential of Pr was made with PBE."], "structure": {"cell": {"a": 12.756, "b": 5.283, "c": 16.475, "beta": 105.44}, "sites": [["Pr", "8f", 0.1178, 0.2449, 0.0375], ["Te", "8f", 0.1184, 0.2261, 0.7011], ["Te", "8f", 0.1319, 0.2205, 0.3727], ["O", "4e", 0, 0.6522, 0.25], ["O", "8f", 0.0255, 0.0953, 0.6008], ["O", "8f", 0.0734, 0.3765, 0.4531], ["O", "8f", 0.1456, 0.45, 0.1716], ["O", "8f", 0.2073, 0.0389, 0.9421], ["O", "8f", 0.2515, 0.4312, 0.3727]], "relaxed_in": "r²SCAN", "starting_structure": "a measured one from the Crystallography Open Database"}, "values": {"band_gap_by_ACBN0_in_eV": 4.2, "mean_U_of_the_most_electronegative_anion's_p_shell_by_ACBN0_in_eV": 6.9}, "notes_on_the_results": {"notes": ["Hubbard U: O1 2p 6.67, O2 2p 7.01, O3 2p 6.94, O4 2p 7.08, O5 2p 6.82, O6 2p 6.88, Te1 5p 0.28 and Te2 5p 0.25 eV. No other shell gets one. A state counts towards a U by its share on that shell, so the U is smaller, often by half, where the shell's band mixes with another.", "Band gap: those U's give 4.20 eV (Quantum ESPRESSO, which checks it, gives 4.20 eV). It is indirect, and the least direct one is 4.39 eV. In plain PBEsol, on the same structure, the gap is 3.31 eV."]}, "run_times": {"this_calculation": ["Octopus, PBEsol ACBN0 self-consistent DFT+U ground state with a second run without U (34 atoms, 16 k-points, 32×96×42 real-space grid): 4.4 h on 32 vCPUs (Intel Xeon)."]}}